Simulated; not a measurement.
{"formula": "V6CrAl", "space_group": "Amm2", "property": "orbital make-up of the electronic states", "method": {"name": "r²SCAN, with Löwdin's projections of the states", "program": "our DFT code", "known_error": "In our tests on 61 crystals, our DFT code and VASP agreed within 0.05 eV on a centre and 1 point on a share nine times in ten, but another choice of orbitals often changes a share by 10 to 60% of itself, and typically moves a centre by 0.1 eV, or by 0.3 for an early metal's d and 0.7 for a metal's p."}, "notes": ["Our DFT code projects the states on free atoms' orbitals, made orthogonal by Löwdin's method, and our own script averages over energy, so counts and shares are approximate.", "A shell's centre is the mean energy of the middle 80% of its filled states, over all its element's atoms, and its marks are the means around their 10% and 90% points. Its count includes its share of the bonds, so a formally empty shell has one too.", "Energies are from the Fermi level, and states are counted down to −17 eV. A shell may have gaps between its marks, so its centre is a mean and needn't be a level. Weight in a distant band can pull a mark far out, and the centre too.", "Densities of states are of both spins, and are converged to about 5%, except beside narrow peaks and in dips. Those at the Fermi level are averaged over about 0.1 eV, so beside a steep edge they take in its tail.", "The rest of the states lies in shells that aren't named, such as most elements' outer s, or in no orbital, as between the atoms. Most metals' empty p shells aren't projected on, so their neighbours' counts and shares take in part of that weight.", "The remaining notes are on the crystal's structure and ground state.", "r²SCAN puts the magnetic metals Cr, Fe and Co too low in energy beside many of their compounds, so one that has been made can seem unstable, most of all where that element is among its competing phases."], "caution": "The crystal's structure or ground state is in some doubt; see the notes after the results.", "values": {"filled_shells": {"V 3d": {"electrons_per_atom": 4.0, "centre_eV": -1.42, "lower_mark_eV": -3.1, "upper_mark_eV": -0.3}, "Cr 3d": {"electrons_per_atom": 5.2, "centre_eV": -1.55, "lower_mark_eV": -3.0, "upper_mark_eV": -0.5}, "Al 3p": {"electrons_per_atom": 2.6, "centre_eV": -2.76, "lower_mark_eV": -4.8, "upper_mark_eV": -0.7}}, "states_at_the_fermi_level_per_eV_per_atom": 1.19, "mean_states_per_eV_per_atom_in_ranges_from_the_fermi_level": {"−1.5 to 0 eV": 1.56, "−0.3 to 0 eV": 1.27, "0 to 0.3 eV": 0.92, "0 to 1.5 eV": 0.8}, "shares_at_the_fermi_level_percent": {"V 3d": 74, "Cr 3d": 11, "Al 3p": 3, "the rest": 12}, "states_at_the_fermi_level_per_eV_per_atom_of_its_element": {"V 3d": 1.18, "Cr 3d": 1.02, "Al 3p": 0.3}}, "structure": {"cell": {"a": 4.149, "b": 5.977, "c": 8.527}, "sites": [["V", "2a", 0, 0, 0], ["V", "2b", 0.5, 0, 0.2568], ["V", "4d", 0, 0.2293, 0.2584], ["V", "4e", 0.5, 0.2438, 0.5065], ["Cr", "2a", 0, 0, 0.516], ["Al", "2b", 0.5, 0, 0.7593]], "relaxed_in": "r²SCAN", "starting_structure": "a calculated one from the Alexandria database"}, "ground_state": {"method": "r²SCAN", "program": "our DFT code", "energy_above_hull_meV_per_atom": 76, "magnetic_order": "antiferromagnetic", "kind_of_order_is_decided_in_this_method": false}, "notes_on_the_results": {"notes": ["Within 1.5 eV of the Fermi level the density of states, per eV and atom and averaged over about 0.1 eV, is highest (2.05) at −0.95 eV. It stays above half of that from −1.68 to +0.13 eV, which reaches beyond those 1.5 eV. Within 1.5 eV of the Fermi level it is lowest (0.42) at +0.45 eV.", "The remaining notes are on the crystal's structure and ground state.", "Another structure of this formula, one from Alexandria in space group Pm-3, lies 13 meV per atom below the crystal.", "The magnetic order is undecided, since the lowest states are too close to rank with confidence. DFT often gives a metal weak moments that the real one lacks, so this one's may not be real."]}, "run_times": {"this_property": ["Our DFT code, r²SCAN single point with density of states (16 atoms, 216 k-points, 1,408-point k-mesh for the density of states, spin-polarised): 4.1 min on 16 vCPUs (AMD EPYC)."]}}